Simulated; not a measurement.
{"formula": "C8H5Mn2NO8", "space_group": "P-1", "property": "band gap", "method": {"name": "HSE06, without phonons or spin–orbit coupling", "program": "dft", "known_error": "In our tests on eight chalcogenides of divalent manganese, HSE06 missed the measured gap by 0.3 eV on average, and was about 1 eV too narrow in the one oxide."}, "notes": ["Whether the gap is direct is judged in the zone of the magnetic cell, which is twice as large as the crystal's primitive cell and folds its bands.", "The remaining notes are on the crystal's structure and ground state.", "r²SCAN+rVV10 can choose the wrong magnetic order, or give one to a crystal that really has none."], "structure": {"cell": {"a": 6.657, "b": 9.028, "c": 9.047, "alpha": 74.58, "beta": 72.44, "gamma": 70.27}, "sites": [["N", "2i", 0.1912, 0.1295, 0.4409], ["H", "2i", 0.2171, 0.5937, 0.0625], ["H", "2i", 0.3088, 0.9147, 0.7845], ["H", "2i", 0.3189, 0.758, 0.3709], ["H", "2i", 0.3557, 0.7834, 0.1133], ["H", "2i", 0.4141, 0.5933, 0.1813], ["Mn", "2i", 0.088, 0.3904, 0.3259], ["Mn", "2i", 0.2039, 0.362, 0.9322], ["C", "2i", 0.1663, 0.2347, 0.6642], ["C", "2i", 0.1997, 0.064, 0.1985], ["C", "2i", 0.2181, 0.0934, 0.5878], ["C", "2i", 0.2319, 0.011, 0.3641], ["C", "2i", 0.2891, 0.9369, 0.6651], ["C", "2i", 0.294, 0.8512, 0.4343], ["C", "2i", 0.3245, 0.8136, 0.5868], ["C", "2i", 0.393, 0.6416, 0.6643], ["O", "2i", 0.0537, 0.3665, 0.5994], ["O", "2i", 0.1239, 0.5236, 0.0894], ["O", "2i", 0.1445, 0.2156, 0.1549], ["O", "2i", 0.2223, 0.9651, 0.1188], ["O", "2i", 0.242, 0.2099, 0.7818], ["O", "2i", 0.2605, 0.5597, 0.6924], ["O", "2i", 0.422, 0.4119, 0.3031], ["O", "2i", 0.4483, 0.6761, 0.0896]], "relaxed_in": "r²SCAN+rVV10", "starting_structure": "a measured one from the Crystallography Open Database"}, "values": {"band_gap_eV": 2.29, "gap_type": "direct", "least_direct_gap_eV": 2.29}, "ground_state": {"method": "r²SCAN+rVV10", "program": "dft", "energy_above_hull_meV_per_atom": 155, "band_gap_eV": 0.72, "magnetic_order": "antiferromagnetic"}, "run_times": {"this_property": ["HSE06 single point with band energies (96 atoms, 8 k-points, bands at 1 k-point, spin-polarised): 1.9 min on 32 vCPUs (AMD EPYC)."]}}